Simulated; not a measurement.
{"formula": "W4Al11", "space_group": "P-1", "property": "electric field gradients and quadrupole couplings", "method": {"name": "r²SCAN", "program": "dft", "known_error": "In our tests on 74 crystals, 83 quadrupole couplings of various elements lay typically 10% from the measured ones, and within 25% four times in five, though small ones can be far off."}, "notes": ["The gradients are for atoms at rest. Vzz is the tensor's principal value of largest size. A coupling is the size of eQVzz/h, for the isotope's tabulated quadrupole moment Q (Stone, IAEA, INDC(NDS)-0833, 2021). A site's number counts its element's sites in the structure's order.", "Spin–orbit coupling is left out, which can move the gradients at and beside W. In our tests it moved some heavy elements' by next to nothing, and Bi's in Bi₂Se₃ by over half.", "We haven't compared a gradient at W1 and W2 with measurement, so the known error doesn't cover it."], "caution": "Some of these results are doubtful; see the notes after them.", "values": {"sites": {"W1": {"Vzz_1e21_V_per_m2": 20.7, "asymmetry": 0.5}, "W2": {"Vzz_1e21_V_per_m2": 9.18, "asymmetry": 0.83}, "Al1": {"Vzz_1e21_V_per_m2": -6.69, "asymmetry": 0.28, "Vzz_axis": "towards a neighbouring W", "isotope": "27Al", "quadrupole_coupling_size_MHz": 23.7, "highest_NQR_line_MHz": 7.01}, "Al2": {"Vzz_1e21_V_per_m2": -4.59, "asymmetry": 0.56, "Vzz_axis": "towards a neighbouring W", "isotope": "27Al", "quadrupole_coupling_size_MHz": 16.3, "highest_NQR_line_MHz": 4.63}, "Al3": {"Vzz_1e21_V_per_m2": 3.67, "asymmetry": 0.74, "Vzz_axis": "at 80° to its shortest bond (to Al)", "isotope": "27Al", "quadrupole_coupling_size_MHz": 13.0, "highest_NQR_line_MHz": 3.59}, "Al4": {"Vzz_1e21_V_per_m2": 4.36, "asymmetry": 0.41, "Vzz_axis": "at 61° to its shortest bond (to Al)", "isotope": "27Al", "quadrupole_coupling_size_MHz": 15.5, "highest_NQR_line_MHz": 4.5}, "Al5": {"Vzz_1e21_V_per_m2": 3.03, "asymmetry": 0.86, "Vzz_axis": "at 77° to its shortest bond (to W)", "isotope": "27Al", "quadrupole_coupling_size_MHz": 10.7, "highest_NQR_line_MHz": 2.91}, "Al6": {"Vzz_1e21_V_per_m2": 3.46, "asymmetry": 0.55, "Vzz_axis": "at 73° to its shortest bond (to Al)", "isotope": "27Al", "quadrupole_coupling_size_MHz": 12.2, "highest_NQR_line_MHz": 3.49}}}, "structure": {"cell": {"a": 5.134, "b": 5.292, "c": 9.154, "alpha": 74.23, "beta": 88.44, "gamma": 80.58}, "sites": [["W", "2i", 0.3225, 0.8751, 0.586], ["W", "2i", 0.347, 0.6025, 0.1272], ["Al", "1a", 0, 0, 0], ["Al", "2i", 0.0796, 0.8527, 0.3157], ["Al", "2i", 0.1348, 0.56, 0.871], ["Al", "2i", 0.1481, 0.3183, 0.3755], ["Al", "2i", 0.4086, 0.349, 0.6311], ["Al", "2i", 0.4987, 0.0833, 0.1347]], "relaxed_in": "r²SCAN", "starting_structure": "a guess, made by putting other elements into another crystal's structure, and relaxing or resizing it with learned potentials"}, "ground_state": {"method": "r²SCAN", "program": "dft", "energy_above_hull_meV_per_atom": 64, "magnetic_order": "none"}, "notes_on_the_results": {"notes": ["By Löwdin's projections, Al1's p orbital along the axis of Vzz holds 0.86 electrons, and the two across it 0.57 each on average; Al2's p orbital along the axis of Vzz holds 0.84 electrons, and the two across it 0.64 each on average; Al4's p orbital along the axis of Vzz holds 0.58 electrons, and the two across it 0.80 each on average. These counts move charge from anions to cations, so they compare only between sites with like neighbours, and to about 0.03 electron. In our tests such counts followed large changes of a gradient, but not always those of about 10%.", "At W1 and W2, a coarser mesh of k-points may change the gradient by up to a quarter, or by 0.04 × 10²¹ V/m² where it is small.", "Where the asymmetry is near 1, Vzz's sign and axis say little."]}, "run_times": {"this_property": ["r²SCAN single point with electric field gradients, 2 runs (15 atoms): 11 s (440 k-points) and 20 s (864 k-points) on 16 vCPUs (AMD EPYC).", "r²SCAN single point (15 atoms, 440 k-points): 20 s on 16 vCPUs (AMD EPYC).", "Together these used 14 vCPU-minutes."]}}